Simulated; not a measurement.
{"film": "amorphous Ga–Zn oxide (Ga:Zn = 1:2)", "defect": "an oxygen vacancy", "method": "Plane-wave PAW DFT in VASP 6.6.1, with the potentials In_d, Ga_d_GW, Zn, O and H, at 450 eV, in a periodic amorphous cell of about 72 metal atoms, made self-consistent at the one k-point (¼, ¼, ¼). Each run begins with a rough one in PBEsol, which in a charged cell gives a BRMIX warning, as it starts from neutral atoms. Every run is a single point at a structure that r²SCAN relaxed in our DFT code, in a cell that a learned potential had quenched. A defect's structure is a minimum from a search about one site. It needn't be the lowest there, nor its charge the stable one. The cell has one defect for about 100 O, and a uniform background cancels any charge. Its O are matched to the perfect film's by the least movement, which also names any vacant site, and a distance from the defect is from the nearest of that site and its H. The O K edge is the absorption of X-rays by one O's 1s electron, in the dipole approximation, as the mean of three polarisations. The cell is made self-consistent, without spin, with a whole 1s electron or half of one taken from that O and from the cell, in the meta-GGA r²SCAN or LAK. With that density held, the empty levels are found at four special k-points. A line's energy is its level, plus the cost in total energy of the whole hole in the same functional, plus one constant for each method, which puts crystalline ZnO's highest peak at 537.6 eV, the median of seven published spectra, which span 1.1 eV. Lines are Gaussians, 1 eV wide at half height, and there are no vibrations or excitations of a second electron. Everything is for 528 to 548 eV. The edge is where the cross-section first reaches 0.25 Mb, the mean energy is weighted by it, and a peak is a maximum that stands out by 3% of the highest. An initial-state shift is the depth of r²SCAN's 1s level with no hole, less the mean in the perfect cell. For that, the levels of the half of the atoms that lie furthest from the defect are aligned with the perfect cell's. The O is the hydroxyl's, or at a vacancy the one within 4 Å whose level the vacancy changes most, up or down. It's compared with the O at the same site of the perfect film. A film's spectrum would be the mean over all its O. The initial-state shifts aren't corrected for the charged defect's periodic images or background. In, Ga and Zn count as bonded to O within 2.65, 2.35 and 2.5 Å, and to H within 2.45, 2.2 and 2.25, and H to O within 1.3.", "film's_making": "The film is modelled by 7 cubic, periodic and stoichiometric cells of 156 atoms, with no surface and no hydrogen of their own. A learned potential cooled each from a melt, at 30 K/ps from 1,900 to 700 K, at no pressure. Most compositions were cooled more slowly, but those like this one then tend to crystallise. 1 more of this film's cells was dropped for beginning to crystallise. r²SCAN relaxed the cells to zero pressure, though a cube keeps a shear stress of about 1 GPa, and aged them: it put a vacancy (neutral, and +2) or a proton at each O, or a hydride beside each metal atom, relaxed, undid that and relaxed again, and kept any form that was over 0.04 eV lower with no O–O or metal–metal bond. A wider search can still find lower ones. A sputtered or ALD film isn't made so, and its structure may differ.", "known_errors": "At three sites in r²SCAN with a whole hole, a 3×3×3 mesh in place of the four k-points changed the cross-section by 1% on average, and moved the edge and peaks by at most 0.1 eV, though a faint peak can come or go. No larger cell was tried, and no second code has repeated a spectrum.", "lab_check": "Six measured peaks of crystalline β-Ga₂O₃, In₂O₃ and Mg(OH)₂ were compared with our nearest ones. On the scale that we had fixed beforehand, from the highest peaks of ZnO and MgO, r²SCAN's with a whole hole were 1.0 eV off on average, or 30% of the peaks' spacing, which misses our bar of 15%. That matched different peaks of MgO, so after seeing the spectra we set the scale here on ZnO alone. On it the miss is 0.5 eV (15%) with a whole hole in either functional, which is no fresh test. Half a hole does as well on the oxides, but gives no separate first peak in the hydroxide. The heights weren't checked, and we found no measured spectrum of a film like these or of a defect.", "series": "O K edges: oxygen vacancies in amorphous Ga–Zn oxide (Ga:Zn = 1:2)", "cell": {"name": "cell 7, site 137", "atoms_with_no_defect": "Ga24 Zn48 O84", "side_Å": 12.62, "film's_density_g/cm³": 5.14}, "charge": "+2", "metals_about_the_vacant_site_in_the_perfect_film": "Zn3", "atoms_within_4_Å_of_the_defect_or_described_below,_by_their_numbers_in_this_cell,_xyz_in_Å": "the vacant site: 0.00 0.00 0.00; O 103: -1.37 1.42 -0.41; Zn 66: -0.84 0.47 -1.92; Zn 61: -0.49 2.39 1.06; Zn 30: 1.53 -2.19 0.57; O 151: 1.26 -1.31 2.19; O 81: 1.52 1.85 1.62; O 91: 2.80 0.57 -0.64; O 148: 0.13 -2.81 -0.82; Ga 6: 1.44 0.41 2.81; Zn 33: -1.61 -2.42 -1.54; Ga 3: -3.06 1.19 0.40; O 86: -1.98 -1.65 2.10; Zn 46: 2.10 0.69 -2.50; O 77: -2.17 -0.80 -2.44; O 96: -2.23 1.54 2.08; O 129: 0.39 0.37 -3.42; Zn 51: -1.77 -0.09 3.16; Ga 23: 2.97 2.15 0.35; Zn 63: -0.35 -2.54 2.65; O 136: -0.08 0.69 3.69; O 97: 2.97 -2.36 -0.68; O 123: -3.88 -0.43 0.13; Zn 67: 1.74 -2.94 -1.98", "about_this_form": ["The film doesn't go back once this defect is undone, so its changes include a lasting rearrangement."], "O": "atom 81", "is": "the most changed O within 4 Å", "neighbours_(and_how_many_O_each_metal_has)": "Ga at 1.87 Å (4 O), Ga at 1.95 Å (4 O), Zn at 2.07 Å (4 O), Zn at 2.16 Å (4 O)", "from_the_defect_Å": 2.89, "in_the_perfect_film": "Ga at 1.80 Å (4 O), Ga at 1.83 Å (4 O), Zn at 1.96 Å (4 O)", "moved_from_there_Å": 0.68, "initial-state_shift_in_r²SCAN_eV": 0.69, "of_which_the_change_from_the_perfect_film_eV": 0.71, "absorption_in_the_perfect_film": {"cross-section_in_Mb_at_every_0.5_eV_from_528_eV": {"r²SCAN, whole hole": "0.00 0.00 0.00 0.00 0.00 0.00 0.00 0.01 0.06 0.16 0.32 0.55 0.79 0.94 0.94 0.94 1.01 1.12 1.17 1.11 0.96 0.78 0.68 0.64 0.60 0.49 0.37 0.33 0.36 0.43 0.45 0.39 0.35 0.34 0.34 0.33 0.34 0.35 0.36 0.37 0.35", "r²SCAN, half a hole": "0.00 0.00 0.00 0.00 0.00 0.00 0.01 0.04 0.09 0.16 0.26 0.40 0.57 0.69 0.76 0.83 0.96 1.14 1.32 1.37 1.23 1.08 1.00 0.96 0.84 0.65 0.51 0.46 0.51 0.58 0.54 0.47 0.45 0.43 0.39 0.40 0.41 0.41 0.42 0.42 0.40", "LAK, whole hole": "0.00 0.00 0.00 0.00 0.00 0.00 0.00 0.02 0.08 0.19 0.36 0.57 0.79 0.93 0.94 0.94 0.97 1.07 1.15 1.09 0.91 0.72 0.63 0.61 0.56 0.45 0.35 0.31 0.34 0.40 0.43 0.38 0.34 0.34 0.33 0.33 0.33 0.34 0.36 0.36 0.34"}, "peaks_in_eV_(and_Mb)": {"r²SCAN, whole hole": "536.9 (1.17), 542.9 (0.45)", "r²SCAN, half a hole": "537.3 (1.38), 542.5 (0.58)", "LAK, whole hole": "537.0 (1.15), 542.9 (0.43)"}, "edge_eV": {"r²SCAN, whole hole": 532.8, "r²SCAN, half a hole": 532.94, "LAK, whole hole": 532.7}, "mean_energy_eV": {"r²SCAN, whole hole": 538.84, "r²SCAN, half a hole": 539.33, "LAK, whole hole": 538.77}}, "absorption_with_the_defect": {"cross-section_in_Mb_at_every_0.5_eV_from_528_eV": {"r²SCAN, whole hole": "0.00 0.00 0.00 0.00 0.00 0.00 0.00 0.01 0.05 0.18 0.48 0.90 1.12 1.26 1.30 1.11 0.94 0.89 0.89 0.71 0.49 0.46 0.59 0.63 0.56 0.51 0.50 0.51 0.49 0.47 0.46 0.40 0.33 0.33 0.39 0.41 0.41 0.43 0.43 0.41 0.37", "r²SCAN, half a hole": "0.00 0.00 0.00 0.00 0.00 0.00 0.01 0.03 0.09 0.20 0.40 0.65 0.91 1.21 1.32 1.23 1.16 1.18 1.16 0.91 0.67 0.66 0.77 0.73 0.66 0.64 0.62 0.62 0.62 0.64 0.59 0.47 0.42 0.45 0.47 0.45 0.49 0.52 0.50 0.44 0.42", "LAK, whole hole": "0.00 0.00 0.00 0.00 0.00 0.00 0.00 0.02 0.08 0.25 0.60 0.95 1.09 1.24 1.22 1.00 0.87 0.85 0.84 0.66 0.47 0.48 0.58 0.57 0.50 0.47 0.48 0.49 0.46 0.45 0.46 0.39 0.33 0.34 0.39 0.41 0.41 0.43 0.42 0.39 0.37"}, "peaks_in_eV_(and_Mb)": {"r²SCAN, whole hole": "534.8 (1.32), 539.3 (0.64), 546.7 (0.44)", "r²SCAN, half a hole": "534.9 (1.32), 536.7 (1.20), 539.1 (0.78), 546.5 (0.52)", "LAK, whole hole": "534.7 (1.26), 539.2 (0.59), 546.6 (0.43)"}, "edge_eV": {"r²SCAN, whole hole": 532.66, "r²SCAN, half a hole": 532.66, "LAK, whole hole": 532.49}, "mean_energy_eV": {"r²SCAN, whole hole": 538.77, "r²SCAN, half a hole": 539.09, "LAK, whole hole": 538.71}}, "change_from_the_perfect_film_eV": {"edge": {"r²SCAN, whole hole": -0.15, "r²SCAN, half a hole": -0.29, "LAK, whole hole": -0.2}, "mean energy": {"r²SCAN, whole hole": -0.06, "r²SCAN, half a hole": -0.24, "LAK, whole hole": -0.05}}, "run_times": ["r²SCAN ground state, with core levels and field gradients, in VASP, 2 runs (155 to 156 atoms): 395 to 470 s each on 16 vCPUs (AMD EPYC, Intel Xeon).", "r²SCAN single point with a core hole, and its absorption at that density, in VASP, 2 runs (155 to 156 atoms): 1,225 to 1,688 s each on 16 vCPUs (AMD EPYC).", "r²SCAN single point with half a core hole, and its absorption at that density, in VASP, 2 runs (155 to 156 atoms): 1,070 to 1,704 s each on 16 vCPUs (AMD EPYC, Intel Xeon).", "LAK single point with a core hole, and its absorption at that density, in VASP, 2 runs (155 to 156 atoms): 1,841 to 2,075 s each on 16 vCPUs (AMD EPYC).", "LAK ground state, with core levels and field gradients, in VASP, 2 runs (155 to 156 atoms): 516 to 529 s each on 16 vCPUs (AMD EPYC)."]}